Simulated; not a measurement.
{"formula": "Tl2AmP4O12", "space_group": "I-4", "property": "relaxed structure and formation energy", "method": {"name": "r²SCAN", "program": "dft", "known_error": "On compounds of Pa to Cm in our tests, with or without rVV10, it missed over 50 measured formation enthalpies by 0.07 to 0.08 eV per atom and 147 volumes by 2.2% on average."}, "notes": ["DFT took every step of the relaxation. No distortion of lower symmetry was looked for, except any that an order of spins or orbitals brings, so the crystal may be unstable against one.", "The values with spin–orbit coupling rest on a further run, with no atom moved and the spins started along c. All the others leave it out. With Pa to Cm we haven't tested the coupling's effect on the formation energy against measurement, and it can differ much between functionals and between programs.", "The hull is built from a list of measured and predicted phases of these elements, in the same method. Most of those were relaxed by a learned potential and then loosely by DFT, which in a few left the potential's cell as it was.", "In our tests the cohesive energies of Th to Cm missed by up to 1 eV per atom.", "Without spin–orbit coupling, which lowers free atoms of Tl, Pb, Bi and Po, the cohesive energy is too high.", "The density takes Am's mass number as 243.", "A label such as O1 counts that element's sites, in the structure's order.", "Our list of phases has no other structure of this formula, so none was compared.", "Nearly all the compounds of Am from which the hull is built are copies of like elements' compounds, so a missing competing phase is likelier than usual.", "A partly filled 5f shell has several states in r²SCAN, and a calculation can end in one that is up to 0.1 eV per atom above the lowest, with another gap and another ranking of the magnetic orders. In our tests against measurement, r²SCAN bound trivalent americium too weakly, by about 0.8 eV for each Am atom, and tetravalent by 0.4. So it can make americium divalent where it really isn't.", "The moments on americium are the spins alone, without the orbital moment. In trivalent americium, the usual kind, the orbital moment cancels the spin, so americium may really have no moment.", "Americium has no stable isotope, so this crystal is radioactive.", "With spin–orbit coupling a gap in r²SCAN is usually too narrow, so it needn't be nearer the real one than the gap without.", "r²SCAN can choose the wrong magnetic order, or give one to a crystal that really has none."], "values": {"formation_energy_eV_per_atom": -2.289, "energy_above_hull_meV_per_atom": 41, "cohesive_energy_eV_per_atom": 5.14, "band_gap_eV": 0.22, "gap_is_direct": false, "least_direct_gap_eV": 0.28, "density_g_per_cm3": 5.43, "volume_Å3_per_atom": 15.56, "magnetic_order": "ferromagnetic", "kind_of_order_is_decided_in_this_method": true, "net_moment_μB_per_formula_unit": 7.0, "formation_energy_with_spin_orbit_eV_per_atom": -2.261, "band_gap_with_spin_orbit_eV": 0.0, "dimensions_of_bonding": 3, "is_polar": false, "nearest_neighbours_Å": {"P–O": 1.48, "Am–O": 2.56, "Tl–O": 2.88}, "neighbours": {"Tl": "10 O at 2.88 to 3.38 Å and 1 Tl at 3.44 Å", "Am": "8 O (4 at 2.56 and 4 at 2.68 Å) [AmO₈ triangular dodecahedron]", "P": "4 O (1 at 1.48, 1 at 1.49 and 2 at 1.62 Å)", "O1": "2 P at 1.62 Å (129° apart) and 1 Tl at 3.13 Å", "O2": "1 P at 1.48 Å, 1 Am at 2.68 Å and 2 Tl at 2.88 and 3.38 Å", "O3": "1 P at 1.49 Å, 1 Am at 2.56 Å and 2 Tl at 2.98 and 3.04 Å"}, "shortest_distances_of_other_pairs_Å": {"Tl–P": 3.67, "Tl–Am": 3.89}, "lowest_mixture_of_other_formulas": [{"formula": "TlPO3", "space_group": "P-42_1c", "share_of_atoms": 0.415, "formation_energy_eV_per_atom": -1.987, "structure_is_from": "the Materials Project"}, {"formula": "TlAmP4O12", "space_group": "P2_1/c", "share_of_atoms": 0.386, "formation_energy_eV_per_atom": -2.443, "structure_is_by_analogy": true}, {"formula": "AmPO4", "space_group": "P2_1/c", "share_of_atoms": 0.187, "formation_energy_eV_per_atom": -2.998, "structure_is_by_analogy": true}, {"formula": "TlP15", "space_group": "P-1", "share_of_atoms": 0.011, "formation_energy_eV_per_atom": -0.033, "structure_is_by_analogy": true}], "energy_above_that_mixture_meV_per_atom": 41}, "structure": {"cell": {"a": 7.583, "c": 10.284}, "sites": [["Tl", "4e", 0, 0, 0.1674], ["Am", "2c", 0, 0.5, 0.25], ["P", "8g", 0.1543, 0.2158, 0.5315], ["O", "8g", 0.0525, 0.8098, 0.5658], ["O", "8g", 0.12, 0.6804, 0.0447], ["O", "8g", 0.1881, 0.7512, 0.3428]], "relaxed_in": "r²SCAN", "before_relaxation": {"source": "a guess, made by putting other elements into another crystal's structure, with its cell estimated from like compounds, by learned potentials and a fit to DFT's volumes", "space_group": "I-4", "cell": {"a": 7.651, "c": 10.291}, "sites": [["Tl", "4e", 0, 0, 0.17], ["Am", "2c", 0, 0.5, 0.25], ["P", "8g", 0.1606, 0.2093, 0.5259], ["O", "8g", 0.0419, 0.811, 0.5665], ["O", "8g", 0.1334, 0.6829, 0.0563], ["O", "8g", 0.1869, 0.739, 0.3515]]}}, "notes_on_the_results": {"notes": ["Through its 10 O, Tl shares faces with 1 Tl and 2 Am, edges with 4 P, and corners with 4 Tl, 2 Am and 4 P. Through its 8 O, Am shares faces with 4 Tl, and corners with 4 Tl and 8 P. Through its 4 O, P shares edges with 2 Tl, and corners with 2 Tl, 2 Am and 2 P (P–O–P 129°).", "The formation energy is relative to hcp Tl, distorted double hcp Am (antiferromagnetic in r²SCAN, unlike the real metal), black P (measured enthalpies usually start from red P or else from white P, which lies higher) and O₂ molecules.", "The relaxed crystal is itself among the listed phases, one built by analogy with a form of Tl₂SrP₄O₁₂.", "The spins lie 7.4 Å or more apart and hardly couple, so they would be paramagnetic at all but the lowest temperatures.", "The band gap is indirect, from Γ to the zone-boundary point k = (0, 0, 1). Both edges of the gap belong to the majority spin. The least direct gap within one spin lies at the zone-boundary point k = (0, 0, 1). r²SCAN puts the filled 5f levels of americium too high and the empty ones too low, so the real gap may be much wider than r²SCAN's, as it was by 1.5 to 2 eV in our tests of three dioxides. Here k is in the reciprocal axes of the conventional cell.", "With spin–orbit coupling it has no gap, as the valence and conduction bands, of both spins together, touch."]}, "run_times": {"relaxation_and_ground_state": ["r²SCAN single point, 2 runs (19 atoms, spin-polarised): 30 s (3×3×3 k-mesh) and 1.7 min (4×4×4 k-mesh, light settings) on 4 vCPUs.", "r²SCAN single point, 3 runs (spin-polarised): from 30 s (38 atoms, 32 k-points, light settings) to 48 s (19 atoms, 128 k-points) on 16 vCPUs (Intel Xeon), summing to 1.9 min.", "r²SCAN relaxation, 4 runs (spin-polarised): from 35 s (19 atoms, 5×5×5 k-mesh, 2 steps) to 7.2 min (38 atoms, 64 k-points, 2 steps) on 16 vCPUs, summing to 14 min.", "r²SCAN single point with band energies, 3 runs (19 atoms, spin-polarised): from 43 s (4×4×4 k-mesh, bands at 15 k-points) to 83 s (128 k-points, bands at 76 k-points) on 16 vCPUs (Intel Xeon), summing to 3.3 min.", "r²SCAN+SOC single point with band energies (19 atoms, 4×4×4 k-mesh, bands at 15 k-points): 3.8 min on 16 vCPUs (Intel Xeon).", "Together these used 6.2 vCPU-hours."]}}